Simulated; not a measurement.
{"formula": "Rb2KPbCl6", "space_group": "P2_1/c", "property": "orbital make-up of the electronic states", "method": {"name": "r²SCAN+rVV10, with Löwdin's projections of the states", "program": "our DFT code", "known_error": "In our tests on 61 crystals, our DFT code and VASP agreed within 0.05 eV on a centre and 1 point on a share nine times in ten, but another choice of orbitals often changes a share by 10 to 60% of itself, and typically moves a centre by 0.1 eV, or by 0.3 for an early metal's d and 0.7 for a metal's p."}, "notes": ["Our DFT code projects the states on free atoms' orbitals, made orthogonal by Löwdin's method, and our own script averages over energy, so counts and shares are approximate.", "A shell's centre is the mean energy of the middle 80% of its filled states, over all its element's atoms, and its marks are the means around their 10% and 90% points. Its count includes its share of the bonds, so a formally empty shell has one too.", "Energies are from the valence-band top, and states are counted down to −17 eV. A shell may have gaps between its marks, so its centre is a mean and needn't be a level. Weight in a distant band can pull a mark far out, and the centre too.", "The shares of the highest filled and the lowest empty state are means over any states that are degenerate with them. Those within 0.3 eV can differ, since a flatter band nearby can outweigh that state.", "The rest of the states lies in shells that aren't named, such as most elements' outer s, or in no orbital, as between the atoms. Most metals' empty p shells aren't projected on, so their neighbours' counts and shares take in part of that weight.", "These states are calculated without spin–orbit coupling, which would split Pb 6p and Rb 4p.", "The remaining notes are on the crystal's structure and ground state.", "r²SCAN+rVV10 can choose the wrong magnetic order, or give one to a crystal that really has none."], "caution": "The crystal's structure or ground state is in some doubt; see the notes after the results.", "values": {"filled_shells": {"Rb 4p": {"electrons_per_atom": 6.0, "centre_eV": -9.4, "lower_mark_eV": -9.5, "upper_mark_eV": -9.4}, "K 3p": {"electrons_per_atom": 6.0, "centre_eV": -12.13, "lower_mark_eV": -12.2, "upper_mark_eV": -12.1}, "Pb 6s": {"electrons_per_atom": 1.7, "centre_eV": -6.68, "lower_mark_eV": -10.5, "upper_mark_eV": -0.4}, "Pb 6p": {"electrons_per_atom": 1.5, "centre_eV": null, "lower_mark_eV": null, "upper_mark_eV": -3.1}, "Cl 3p": {"electrons_per_atom": 5.6, "centre_eV": -1.97, "lower_mark_eV": -3.2, "upper_mark_eV": -1.4}}, "shares_within_0.3_eV_of_the_valence_band_top_percent": {"Cl 3p": 69, "Pb 6s": 28, "the rest": 3}, "shares_within_0.3_eV_of_the_conduction_band_bottom_percent": {"Cl 3p": 68, "Pb 6s": 29, "the rest": 4}, "shares_of_the_highest_filled_state_percent": {"Cl 3p": 69, "Pb 6s": 28, "the rest": 3}, "shares_of_the_lowest_empty_state_percent": {"Cl 3p": 67, "Pb 6s": 27, "the rest": 6}}, "structure": {"cell": {"a": 7.395, "b": 8.079, "c": 13.013, "beta": 123.77}, "sites": [["Rb", "4e", 0.218, 0.0838, 0.7504], ["K", "2a", 0, 0, 0], ["Pb", "2d", 0.5, 0, 0.5], ["Cl", "4e", 0.148, 0.1756, 0.4494], ["Cl", "4e", 0.2734, 0.7123, 0.4415], ["Cl", "4e", 0.3767, 0.0358, 0.264]], "relaxed_in": "r²SCAN+rVV10", "starting_structure": "a calculated one from the Alexandria database"}, "ground_state": {"method": "r²SCAN+rVV10", "program": "our DFT code", "energy_above_hull_meV_per_atom": 52, "magnetic_order": "antiferromagnetic", "kind_of_order_is_decided_in_this_method": false}, "notes_on_the_results": {"notes": ["Part of Pb 6p lies far down, among the s bands, which pull its lower mark down to −14.4 eV, and can pull its centre too, which comes out at −5.76 eV, so neither is given as a value.", "The highest energy at which Rb 4p holds most of the states is −9.34 eV, and the next band begins 1.85 eV above that. The highest energy at which K 3p holds most of the states is −12.09 eV, and the next band begins 2.60 eV above that.", "The remaining notes are on the crystal's structure and ground state.", "The magnetic order is undecided, since the lowest states are too close to rank with confidence. The spins lie 7.4 Å or more apart and hardly couple, so they would be paramagnetic at all but the lowest temperatures.", "The gap depends on the order: in r²SCAN+rVV10 and on the same k-points, another state, with a net moment of 1.0 μB per formula unit, has a gap that is 0.19 eV narrower.", "The ground state's band edges weren't searched for again with spin–orbit coupling, so its gap with that may be too wide.", "In r²SCAN+rVV10, a gap as narrow as this crystal's is often half the real one, or less.", "By the formula's charges, its Pb has a partly filled s shell, so in the real crystal those ions may split into two valences, and have no moments. In our tests the lowest forms of BaBiO₃, SrBiO₃ and BiO₂ had two Bi sites and no moments."]}, "run_times": {"this_property": ["Our DFT code, r²SCAN+rVV10 single point with density of states (40 atoms, 36 k-points, 175-point k-mesh for the density of states, spin-polarised): 11 min on 16 vCPUs (Intel Xeon)."]}}